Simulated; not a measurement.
{"formula": "Eu2AgGa7", "space_group": "P-4m2", "property": "orbital make-up of the electronic states", "method": {"name": "r²SCAN, with Löwdin's projections of the states", "program": "our DFT code", "known_error": "In our tests on 61 crystals, our DFT code and VASP agreed within 0.05 eV on a centre and 1 point on a share nine times in ten, but another choice of orbitals often changes a share by 10 to 60% of itself, and typically moves a centre by 0.1 eV, or by 0.3 for an early metal's d and 0.7 for a metal's p."}, "notes": ["Our DFT code projects the states on free atoms' orbitals, made orthogonal by Löwdin's method, and our own script averages over energy, so counts and shares are approximate.", "A shell's centre is the mean energy of the middle 80% of its filled states, over all its element's atoms, and its marks are the means around their 10% and 90% points. Its count includes its share of the bonds, so a formally empty shell has one too.", "Energies are from the Fermi level, and states are counted down to −12 eV, or −17 for Eu 5d, Ga 4s and Ga 4p. A shell may have gaps between its marks, so its centre is a mean and needn't be a level. Weight in a distant band can pull a mark far out, and the centre too.", "Densities of states are of both spins, and are converged to about 5%, except beside narrow peaks and in dips. Those at the Fermi level are averaged over about 0.1 eV, so beside a steep edge they take in its tail.", "The rest of the states lies in shells that aren't named, such as most elements' outer s, or in no orbital, as between the atoms. Most metals' empty p shells aren't projected on, so their neighbours' counts and shares take in part of that weight.", "The d shell of Eu is wide enough to take in part of the neighbours' states, so its weight in the filled states and at the Fermi level can be too high.", "These states are calculated without spin–orbit coupling, which would split Eu 4f.", "The remaining notes are on the crystal's structure and ground state.", "r²SCAN puts Eu's filled 4f levels too high, which narrows the gap of a compound of divalent Eu or closes it, and its volume can be 5% too small.", "r²SCAN can choose the wrong magnetic order in a metal."], "caution": "The crystal's structure or ground state is in some doubt; see the notes after the results.", "values": {"filled_shells": {"Eu 5d": {"electrons_per_atom": 1.7, "centre_eV": -3.16, "lower_mark_eV": -8.3, "upper_mark_eV": -0.4}, "Eu 4f": {"electrons_per_atom": 6.8, "centre_eV": -0.37, "lower_mark_eV": -0.5, "upper_mark_eV": -0.3}, "Ag 4d": {"electrons_per_atom": 9.7, "centre_eV": -5.33, "lower_mark_eV": -6.2, "upper_mark_eV": -4.2}, "Ga 4s": {"electrons_per_atom": 1.0, "centre_eV": -6.81, "lower_mark_eV": -9.9, "upper_mark_eV": -2.4}, "Ga 4p": {"electrons_per_atom": 2.1, "centre_eV": -3.42, "lower_mark_eV": -8.1, "upper_mark_eV": -0.8}}, "states_at_the_fermi_level_per_eV_per_atom": 0.33, "mean_states_per_eV_per_atom_in_ranges_from_the_fermi_level": {"−1.5 to 0 eV": 1.26, "−0.3 to 0 eV": 0.96, "0 to 0.3 eV": 0.3, "0 to 1.5 eV": 0.32}, "shares_at_the_fermi_level_percent": {"Ga 4p": 40, "Eu 4f": 33, "Eu 5d": 16, "Ga 4s": 6, "Ag 4d": 2, "the rest": 3}, "states_at_the_fermi_level_per_eV_per_atom_of_its_element": {"Eu 5d": 0.27, "Eu 4f": 0.55, "Ag 4d": 0.061, "Ga 4s": 0.027, "Ga 4p": 0.19}}, "structure": {"cell": {"a": 4.329, "c": 10.766}, "sites": [["Eu", "2g", 0, 0.5, 0.2541], ["Ag", "1a", 0, 0, 0], ["Ga", "1b", 0.5, 0.5, 0], ["Ga", "1c", 0.5, 0.5, 0.5], ["Ga", "1d", 0, 0, 0.5], ["Ga", "2g", 0, 0.5, 0.6344], ["Ga", "2g", 0, 0.5, 0.8646]], "relaxed_in": "r²SCAN", "starting_structure": "a calculated one from the Materials Project"}, "ground_state": {"method": "r²SCAN", "program": "our DFT code", "energy_above_hull_meV_per_atom": 0, "magnetic_order": "antiferromagnetic", "kind_of_order_is_decided_in_this_method": false}, "notes_on_the_results": {"notes": ["Within 1.5 eV of the Fermi level the density of states, per eV and atom and averaged over about 0.1 eV, is highest (5.74) at −0.35 eV. It stays above half of that from −0.47 to −0.28 eV. Within 1.5 eV of the Fermi level it is lowest (0.11) at +0.75 eV.", "The remaining notes are on the crystal's structure and ground state.", "The magnetic order is undecided, since the lowest states are too close to rank with confidence."]}, "run_times": {"this_property": ["Our DFT code, r²SCAN single point with density of states (10 atoms, 256 k-points, 1,350-point k-mesh for the density of states, spin-polarised): 2.6 min on 16 vCPUs (Intel Xeon)."]}}